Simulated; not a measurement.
{"formula": "Ru2Sb3P", "space_group": "Pm", "property": "spin–orbit splittings at the band edges", "method": {"name": "r²SCAN with spin–orbit coupling", "program": "dft", "known_error": "In our tests on 11 semiconductors with no atom heavier than tellurium, r²SCAN's split-off energies were typically 5% under the measured ones (in Carrier and Wei, arXiv:cond-mat/0403409), while its gaps are usually too narrow, and its spin splittings have had only one test against measurement (Sakano et al., arXiv:1205.3005)."}, "notes": ["The bands, and so the gap, were made self-consistent with spin–orbit coupling, with no atom moved.", "The ground state's gap with the coupling is from another run, whose band edges were sought in another way."], "caution": "The crystal's structure or ground state is in some doubt; see the notes after the results.", "values": {"r²SCAN_gap_without_the_coupling_eV": 0.05, "r²SCAN_gap_with_the_coupling_eV": 0.0}, "structure": {"cell": {"a": 5.785, "b": 3.141, "c": 6.535, "beta": 92.05}, "sites": [["Ru", "1a", 0, 0, 0], ["Ru", "1b", 0.4575, 0.5, 0.4652], ["Sb", "1a", 0.1529, 0, 0.6305], ["Sb", "1a", 0.7867, 0, 0.3438], ["Sb", "1b", 0.6365, 0.5, 0.8585], ["P", "1b", 0.2821, 0.5, 0.1288]], "relaxed_in": "r²SCAN", "starting_structure": "a calculated one from the Open Quantum Materials Database"}, "ground_state": {"method": "r²SCAN", "program": "dft", "energy_above_hull_meV_per_atom": 88, "magnetic_order": "none"}, "notes_on_the_results": {"notes": ["With the coupling any gap is under 0.05 eV in this functional, so there are no band edges to tell of.", "HSE06 with the coupling keeps a gap, of 0.35 eV.", "The remaining notes are on the crystal's structure and ground state.", "In r²SCAN, a gap as narrow as this crystal's is often half the real one, or less."]}, "run_times": {"this_property": ["r²SCAN+SOC single point with band energies (6 atoms, 120 k-points, with a search for the band edges over many further k-points): 22 s on 16 vCPUs (AMD EPYC)."]}}